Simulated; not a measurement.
{"formula": "Ta2PdSe2S4", "space_group": "C2/m", "property": "Seebeck coefficient against doping and temperature", "of": {"carriers": "electrons"}, "method": {"name": "Boltzmann equation at a constant relaxation time, on r²SCAN's bands with spin–orbit coupling and without rVV10", "program": "The DFT code and BoltzTraP2 26.3.1", "known_error": "In our tests on six undoped semimetals at 300 K, it had the wrong sign in four, and missed the measured coefficients by 9 to 177 μV/K. In later tests with the DFT code on ScAs and WSi₂, whose bands overlap by over 1 eV, it had the right signs, and missed their small coefficients by up to 7 μV/K. Our only test on a doped crystal whose bands overlap by over 0.1 eV in r²SCAN was Cu₃SbSe₄, which is really a semiconductor, and there it missed measured coefficients by up to 340 μV/K. Our checks add no k-points between the lines that a note describes, so a value can occasionally be off by several times what they show, above all where many bands cross near an edge, as in a supercell."}, "notes": ["Each mass is that of one parabolic band with as many electrons and the same conductivity or Seebeck coefficient. Those are of the electrons alone, and count the undoped crystal's own among them.", "While one sign of carrier conducts, the coefficient depends on how the relaxation time changes with energy, and not on its length. The second set of values has scattering in proportion to the density of states, which in doped crystals missed measurements by more, nearly always falling short, and sometimes had the wrong sign. Among undoped semimetals it had the measured sign in CoSi, NbP, NbAs, TaAs and ScAs, but on r²SCAN's bands not in Fe₂VAl.", "Doping only moves the Fermi level in the static crystal's bands, which is crude at 10²¹ per cm³. Phonon drag and polarons are left out, and whether the crystal can be so doped or so heated isn't calculated."], "caution": "Some of these results are doubtful; see the notes after them.", "values": {"net_doping_per_cm3": [1e+18, 1e+19, 1e+20, 1e+21], "seebeck_coefficient_microvolt_per_K": {"300 K": [-20, -19, -19, -4], "600 K": [-22, -22, -22, -11], "900 K": [-21, -21, -21, -17]}, "seebeck_coefficient_with_scattering_by_density_of_states_microvolt_per_K": {"300 K": [10, 9, -1, -7], "600 K": [37, 36, 30, -2], "900 K": [42, 42, 40, 14]}, "seebeck_coefficient_by_axis_microvolt_per_K": {"best conducting": {"300 K": [-19, -19, -18, -3], "600 K": [-20, -20, -20, -9], "900 K": [-18, -18, -18, -14]}, "second": {"300 K": [-20, -19, -18, -9], "600 K": [-32, -31, -30, -21], "900 K": [-40, -40, -40, -33]}, "third": {"300 K": [-45, -44, -42, -28], "600 K": [-75, -75, -72, -48], "900 K": [-93, -93, -92, -74]}}, "conductivity_over_relaxation_time_1e18_per_ohm_m_s": {"300 K": [70, 71, 73, 87], "600 K": [70, 71, 72, 84], "900 K": [71, 71, 72, 82]}, "conductivity_over_relaxation_time_by_axis_1e18_per_ohm_m_s": {"best conducting": {"300 K": [190, 190, 190, 230], "600 K": [190, 190, 190, 220], "900 K": [190, 190, 190, 220]}, "second": {"300 K": [22, 22, 23, 27], "600 K": [22, 22, 22, 27], "900 K": [21, 21, 22, 27]}, "third": {"300 K": [2.2, 2.2, 2.3, 4.0], "600 K": [2.2, 2.2, 2.3, 3.9], "900 K": [2.2, 2.3, 2.4, 3.9]}}, "undoped_seebeck_coefficient_microvolt_per_K": {"300 K": -20, "600 K": -22, "900 K": -21}, "undoped_seebeck_coefficient_with_scattering_by_density_of_states_microvolt_per_K": {"300 K": 10, "600 K": 37, "900 K": 42}, "undoped_seebeck_coefficient_by_axis_microvolt_per_K": {"best conducting": {"300 K": -19, "600 K": -20, "900 K": -18}, "second": {"300 K": -20, "600 K": -32, "900 K": -40}, "third": {"300 K": -45, "600 K": -75, "900 K": -93}}, "undoped_conductivity_over_relaxation_time_1e18_per_ohm_m_s": {"300 K": 70, "600 K": 70, "900 K": 71}, "undoped_conductivity_over_relaxation_time_by_axis_1e18_per_ohm_m_s": {"best conducting": {"300 K": 190, "600 K": 190, "900 K": 190}, "second": {"300 K": 22, "600 K": 22, "900 K": 21}, "third": {"300 K": 2.2, "600 K": 2.2, "900 K": 2.2}}, "undoped_carriers_of_each_sign_per_cm3": {"300 K": 4.4e+20, "600 K": 4.7e+20, "900 K": 5.2e+20}, "fermi_level_above_the_conduction_band_bottom_eV": {"300 K": [0.09, 0.09, 0.1, 0.21], "600 K": [0.08, 0.08, 0.1, 0.21], "900 K": [0.07, 0.07, 0.09, 0.21]}, "conductivity_mass_in_electron_masses": {"300 K": [0.45, 0.45, 0.46, 0.56], "600 K": [0.49, 0.49, 0.5, 0.59], "900 K": [0.54, 0.54, 0.55, 0.63]}, "seebeck_mass_in_electron_masses": {"300 K": [1.8, 1.7, 1.7, 0.87], "600 K": [1.4, 1.4, 1.4, 0.94], "900 K": [1.2, 1.2, 1.2, 0.94]}, "highest_power_factor_over_relaxation_time_1e10_W_per_m_K2_s": {"300 K": 2.7, "600 K": 3.4, "900 K": 3.5}, "doping_at_that_power_factor_per_cm3": {"300 K": 1e+17, "600 K": 1e+20, "900 K": 3e+20}, "seebeck_coefficient_at_that_power_factor_microvolt_per_K": {"300 K": -20, "600 K": -22, "900 K": -22}, "overlap_of_these_bands_eV": 0.43}, "structure": {"cell": {"a": 12.204, "b": 3.308, "c": 10.013, "beta": 114.87}, "sites": [["Pd", "2a", 0, 0, 0], ["Ta", "4i", 0.3171, 0, 0.705], ["Se", "4i", 0.0041, 0, 0.2476], ["S", "4i", 0.2097, 0, 0.1269], ["S", "4i", 0.3336, 0, 0.4544]], "relaxed_in": "r²SCAN+rVV10", "starting_structure": "a calculated one, made by putting other elements into a structure from the Materials Project or the Crystallography Open Database and relaxing it with the learned potential PET-OMat"}, "ground_state": {"method": "r²SCAN+rVV10", "program": "dft", "energy_above_hull_meV_per_atom": 0, "magnetic_order": "none"}, "notes_on_the_results": {"notes": ["The undoped crystal's own electrons and holes change the coefficient by 10 μV/K or more up to 10²¹ per cm³ at 300 K, up to 10²¹ at 600 K and up to 10²¹ at 900 K, and the second set's often at heavier doping and lower temperature too. Those values hang on the overlap, and on giving electrons and holes the same relaxation time. r²SCAN can close a real gap. HSE06 gives these bands no gap.", "The bands have an overlap of 0.43 eV, against an overlap of 0.48 eV without spin–orbit coupling. A narrow gap or an overlap can change much with the method, and these results with it.", "Within 0.3 eV of their bottom, the conduction bands have minima at a point near k = (0.58, 0, −0.27) (2 valleys) and at a point near k = (0.01, 0.47, 0.49) (2 valleys, 0.01 eV higher). Here k is in the reciprocal axes of the conventional cell. Valleys with a barrier of under 15 meV between them count as one. Where two bands cross, the interpolation can make the crossing look like a valley.", "The sums count the calculated bands' states within 1.2 eV of the band edges, with BoltzTraP2's limit on the Fermi function's argument (fd._FD_XMAX) set to 60. For the second set, our script finds the mean squared velocity at each energy in bins of 0.005 meV, on up to eight randomly shifted k-meshes.", "BoltzTraP2 interpolated the bands from 1,272 k-points that symmetry leaves distinct, and misses further points near the edges by about 5 meV. The crystal's lattice planes lie up to 9.1 Å apart, so each k-point near a band edge was put on a line of 12 across the zone, at right angles to those planes. As a check, the sums were repeated with lines of half as many, and with a Fourier series that is smoother from one line to the next, and on a coarser mesh of the interpolated bands, each time with other random shifts. That changes the given tables of Seebeck coefficients and conductivities by 2% or less, with a coefficient's size taken as at least 86 μV/K and at most 500.", "If the real crystal has a gap, even HSE06 may leave it too narrow or closed, since the structure was relaxed without one, which can move the bonds that set it.", "The undoped values hang on the overlap, and the coefficient above all on the assumption that electrons and holes have the same relaxation time. At 300, 600 and 900 K the two sets disagree even in its sign, so the bands alone don't settle it.", "The values without an axis are for grains of all orientations side by side. In so low a symmetry the axes are the conductivity's principal ones, which are found anew at each doping and temperature. It can conduct under 5% as well along the third as it does at best, so the coefficient there is of little use, and a few carriers of the other sign can set it.", "The highest power factor is sought among the dopings of 10¹⁷ to 10²¹ per cm³ that give the coefficient the carriers' own sign, and leave the Fermi level within 0.5 eV of the overlap. At 300 K it is still rising at one of those limits. At 300, 600 and 900 K its coefficient is under 100 μV/K in size, so the carriers' own conduction of heat would leave a poor thermoelectric."]}, "run_times": {"this_property": ["r²SCAN single point (9 atoms, 54 k-points): 9 s on 4 vCPUs (Intel Xeon).", "r²SCAN single point (9 atoms, 480 k-points): 12 s on 16 vCPUs (Intel Xeon).", "r²SCAN single point with band energies, 2 runs (9 atoms, 288 k-points): 10 s (bands at 346 k-points) and 25 s (bands at 1,215 k-points) on 16 vCPUs.", "r²SCAN single point with band energies, 2 runs (9 atoms, 288 k-points): 25 s (bands at 25 k-points) and 26 s (bands at 10 k-points) on 4 vCPUs (Intel Xeon).", "r²SCAN+SOC single point with band energies, 4 runs (9 atoms, 300 k-points): from 21 s (bands at 14 k-points) to 58 s (bands at 250 k-points) on 16 vCPUs (Intel Xeon), summing to 2.7 min.", "r²SCAN+SOC single point with band energies, 3 runs (9 atoms, 300 k-points): from 85 s to 1.9 min (both of those: bands at 241 k-points) on 16 vCPUs (Intel Xeon), summing to 4.9 min.", "BoltzTraP2, band interpolation and Boltzmann transport (9 atoms, 6 bands, 1,272 irreducible k-points): 83 s on 16 vCPUs (Intel Xeon).", "BoltzTraP2, band interpolation and Boltzmann transport, 3 runs (9 atoms, 6 bands): from 43 s to 91 s (both of those: 1,272 irreducible k-points) on 4 vCPUs (Intel Xeon), summing to 3.5 min.", "BoltzTraP2, band interpolation and search for valleys (9 atoms, 6 bands, 556 irreducible k-points): 24 s on 4 vCPUs (Intel Xeon).", "Together these used 2.9 vCPU-hours."]}}